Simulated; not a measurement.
{"formula": "CaAg2TeS4", "space_group": "Imma", "property": "orbital make-up of the electronic states", "method": {"name": "r²SCAN, with Löwdin's projections of the states", "program": "our DFT code", "known_error": "In our tests on 61 crystals, our DFT code and VASP agreed within 0.05 eV on a centre and 1 point on a share nine times in ten, but another choice of orbitals often changes a share by 10 to 60% of itself, and typically moves a centre by 0.1 eV, or by 0.3 for an early metal's d and 0.7 for a metal's p."}, "notes": ["Our DFT code projects the states on free atoms' orbitals, made orthogonal by Löwdin's method, and our own script averages over energy, so counts and shares are approximate.", "A shell's centre is the mean energy of the middle 80% of its filled states, over all its element's atoms, and its marks are the means around their 10% and 90% points. Its count includes its share of the bonds, so a formally empty shell has one too.", "Energies are from the Fermi level, and states are counted down to −12 eV, or −17 for Te 5s, Te 5p and S 3p. A shell may have gaps between its marks, so its centre is a mean and needn't be a level. Weight in a distant band can pull a mark far out, and the centre too.", "Densities of states are of both spins, and are converged to about 5%, except beside narrow peaks and in dips. Those at the Fermi level are averaged over about 0.1 eV, so beside a steep edge they take in its tail.", "The rest of the states lies in shells that aren't named, such as most elements' outer s, or in no orbital, as between the atoms. Most metals' empty p shells aren't projected on, so their neighbours' counts and shares take in part of that weight.", "The empty d shell of Ca is projected on for the shares, and not for the counts.", "The d shell of Ca is wide enough to take in part of the neighbours' states, so its weight at the Fermi level can be too high.", "These states are calculated without spin–orbit coupling, which would split Te 5p.", "The remaining notes are on the crystal's structure and ground state.", "r²SCAN puts Cu's and Ag's filled d levels too high, so such a compound's gap is typically 0.6 to 1.1 eV too narrow, and can close."], "values": {"filled_shells": {"Ag 4d": {"electrons_per_atom": 9.8, "centre_eV": -3.35, "lower_mark_eV": -4.5, "upper_mark_eV": -1.6}, "Te 5s": {"electrons_per_atom": 1.9, "centre_eV": -11.88, "lower_mark_eV": -15.1, "upper_mark_eV": -3.7}, "Te 5p": {"electrons_per_atom": 3.1, "centre_eV": null, "lower_mark_eV": null, "upper_mark_eV": -2.3}, "S 3p": {"electrons_per_atom": 4.9, "centre_eV": -2.94, "lower_mark_eV": -5.5, "upper_mark_eV": -0.7}}, "states_at_the_fermi_level_per_eV_per_atom": 0.052, "mean_states_per_eV_per_atom_in_ranges_from_the_fermi_level": {"−1.5 to 0 eV": 0.55, "−0.3 to 0 eV": 0.41, "0 to 0.3 eV": 0.044, "0 to 1.5 eV": 0.2}, "shares_at_the_fermi_level_percent": {"S 3p": 59, "Ag 4d": 23, "Te 5p": 8, "Ca 3d": 1, "the rest": 8}, "states_at_the_fermi_level_per_eV_per_atom_of_its_element": {"Ag 4d": 0.049, "Ca 3d": 0.006, "Te 5s": 0.001, "Te 5p": 0.034, "S 3p": 0.061}}, "structure": {"cell": {"a": 7.668, "b": 7.833, "c": 11.35}, "sites": [["Ag", "4a", 0, 0, 0], ["Ag", "4c", 0.25, 0.25, 0.25], ["Ca", "4b", 0, 0, 0.5], ["Te", "4d", 0.25, 0.25, 0.75], ["S", "8h", 0, 0.0014, 0.2516], ["S", "8i", 0.2432, 0.25, 0.9843]], "relaxed_in": "r²SCAN", "starting_structure": "a calculated one from the Alexandria database"}, "ground_state": {"method": "r²SCAN", "program": "our DFT code", "energy_above_hull_meV_per_atom": 103, "magnetic_order": "none"}, "notes_on_the_results": {"notes": ["Part of Te 5p lies far down, among the s bands, which pull its lower mark down to −11.6 eV, and can pull its centre too, which comes out at −5.46 eV, so neither is given as a value.", "Within 1.5 eV of the Fermi level the density of states, per eV and atom and averaged over about 0.1 eV, is highest (0.80) at −0.30 eV. Within 1.5 eV of the Fermi level it is lowest (0.035) at +0.10 eV."]}, "run_times": {"this_property": ["Our DFT code, r²SCAN single point with density of states, 2 runs (16 atoms, 6×6×6 k-mesh, 12×12×12 k-mesh for the density of states): 64 s each on 16 vCPUs (AMD EPYC).", "Of these, the runs added for the analysis of the shells (methods run: r²SCAN) used 17 vCPU-minutes.", "Of these, the runs added for the analysis of the Fermi level (methods run: r²SCAN) used 17 vCPU-minutes.", "A calculation may also rest on runs that weren't added for it."]}}